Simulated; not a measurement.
{"formula": "PbMnInBr5", "space_group": "C2/c", "property": "electric field gradients and quadrupole couplings", "method": {"name": "r²SCAN+U+rVV10 (U = 1.7 eV on Mn)", "program": "dft", "known_error": "In our tests on 74 crystals, none a known magnet or with a U, 83 quadrupole couplings lay typically 10% from the measured ones, but small ones can be far off, and in four salts with nearly degenerate d orbitals Fe's Mössbauer splittings were mostly 1.6 to 3 times too large."}, "notes": ["The gradients are for atoms at rest. Vzz is the tensor's principal value of largest size. A coupling is the size of eQVzz/h, for the isotope's tabulated quadrupole moment Q (Stone, IAEA, INDC(NDS)-0833, 2021). A site's number counts its element's sites in the structure's order.", "Spin–orbit coupling is left out, which can move the gradients at and beside Pb and In. In our tests it moved some heavy elements' by next to nothing, and Bi's in Bi₂Se₃ by over half.", "We haven't compared a gradient at Pb with measurement, so the known error doesn't cover it.", "The gradients are those of the magnetic state, whose order, uneven filling of the orbitals or slight distortion can give a site a gradient or an asymmetry that the structure's symmetry forbids. Where it makes a site's atoms differ, the largest is given. An NQR line leaves out the hyperfine field of that order, which would split it.", "The remaining notes are on the crystal's structure and ground state.", "In our tests on five chlorides and bromides, the gap in r²SCAN with a U was up to 1.5 eV too narrow.", "With spin–orbit coupling a gap in r²SCAN+U+rVV10 is usually too narrow, so it needn't be nearer the real one than the gap without.", "r²SCAN+U+rVV10 can choose the wrong magnetic order, or give one to a crystal that really has none."], "values": {"sites": {"Pb": {"Vzz_1e21_V_per_m2": -15.2, "asymmetry": 0.03}, "Mn": {"Vzz_1e21_V_per_m2": -1.67, "asymmetry": 0.47, "isotope": "55Mn", "quadrupole_coupling_size_MHz": 13.3, "highest_NQR_line_MHz": 3.84}, "In": {"Vzz_1e21_V_per_m2": 6.57, "asymmetry": 0.36, "isotope": "115In", "quadrupole_coupling_size_MHz": 123, "highest_NQR_line_MHz": 20.2}, "Br1": {"Vzz_1e21_V_per_m2": -16.3, "asymmetry": 0.25, "Vzz_axis": "at 86° to its shortest bond (to Pb)", "isotope": "79Br", "quadrupole_coupling_size_MHz": 122, "highest_NQR_line_MHz": 61.5}, "Br2": {"Vzz_1e21_V_per_m2": 14.2, "asymmetry": 0.75, "Vzz_axis": "at 16° to its shortest bond (to Mn)", "isotope": "79Br", "quadrupole_coupling_size_MHz": 106, "highest_NQR_line_MHz": 57.8}, "Br3": {"Vzz_1e21_V_per_m2": 14.5, "asymmetry": 0.49, "Vzz_axis": "at 19° to its shortest bond (to Mn)", "isotope": "79Br", "quadrupole_coupling_size_MHz": 108, "highest_NQR_line_MHz": 56.3}}}, "structure": {"cell": {"a": 9.375, "b": 12.77, "c": 10.219, "beta": 112.75}, "sites": [["Pb", "4a", 0, 0, 0], ["Mn", "4e", 0, 0.3199, 0.25], ["In", "4e", 0, 0.6464, 0.25], ["Br", "4e", 0, 0.888, 0.25], ["Br", "8f", 0.1377, 0.2094, 0.1321], ["Br", "8f", 0.1733, 0.4286, 0.4574]], "relaxed_in": "r²SCAN+U+rVV10 (U = 1.7 eV on Mn)", "starting_structure": "a calculated one from the Alexandria database"}, "ground_state": {"method": "r²SCAN+U+rVV10", "program": "dft", "energy_above_hull_meV_per_atom": 87, "magnetic_order": "antiferromagnetic"}, "notes_on_the_results": {"notes": ["By Löwdin's projections, Br1's p orbital along the axis of Vzz holds 1.93 electrons, and the two across it 1.73 each on average; Br2's p orbital along the axis of Vzz holds 1.76 electrons, and the two across it 1.86 each on average; Br3's p orbital along the axis of Vzz holds 1.76 electrons, and the two across it 1.87 each on average. These counts move charge from anions to cations, so they compare only between sites with like neighbours, and to about 0.03 electron. In our tests such counts followed large changes of a gradient, but not always those of about 10%."]}, "run_times": {"this_property": ["r²SCAN+U+rVV10 single point with electric field gradients (16 atoms, 84 k-points, spin-polarised): 1.8 min on 16 vCPUs (Intel Xeon).", "r²SCAN+U+rVV10 single point (16 atoms, 84 k-points, spin-polarised): 1.9 min on 16 vCPUs (Intel Xeon).", "Together these used 60 vCPU-minutes."]}}